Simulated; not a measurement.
{"formula": "LaAl2Ge2", "space_group": "I4/mmm", "property": "electric field gradients and quadrupole couplings", "method": {"name": "r²SCAN", "program": "dft", "known_error": "In our tests on 74 crystals, 83 quadrupole couplings of various elements lay typically 10% from the measured ones, and within 25% four times in five, though small ones can be far off."}, "notes": ["The gradients are for atoms at rest. Vzz is the tensor's principal value of largest size. A coupling is the size of eQVzz/h, for the isotope's tabulated quadrupole moment Q (Stone, IAEA, INDC(NDS)-0833, 2021)."], "caution": "Some of these results are doubtful; see the notes after them.", "structure": {"cell": {"a": 4.101, "c": 12.254}, "sites": [["La", "2a", 0, 0, 0], ["Al", "4d", 0, 0.5, 0.25], ["Ge", "4e", 0, 0, 0.3784]], "relaxed_in": "r²SCAN", "starting_structure": "a calculated one from the Alexandria database"}, "values": {"sites": {"La": {"Vzz_1e21_V_per_m2": 2.86, "asymmetry": 0.0, "isotope": "139La", "quadrupole_coupling_size_MHz": 14.3, "highest_NQR_line_MHz": 3.05}, "Al": {"Vzz_1e21_V_per_m2": -0.01}, "Ge": {"Vzz_1e21_V_per_m2": 5.33, "asymmetry": 0.0, "isotope": "73Ge", "quadrupole_coupling_size_MHz": 25.3, "highest_NQR_line_MHz": 4.21}}}, "ground_state": {"method": "r²SCAN", "program": "dft", "energy_above_hull_meV_per_atom": 99, "magnetic_order": "none"}, "notes_on_the_results": {"notes": ["By Löwdin's projections, Al's p orbital along the axis of Vzz holds 0.67 electrons, and the two across it 0.64 each on average. These counts move charge from anions to cations, so they compare only between sites with like neighbours, and to about 0.03 electron. In our tests an imbalance of under 0.2 electron followed the gradient poorly.", "At La and Ge, a coarser mesh of k-points may change the gradient by up to a quarter, or by 0.04 × 10²¹ V/m² where it is small.", "At Al the asymmetry comes out as 0.00, with Vzz along c, and 27Al's coupling and highest NQR line as 0.051 and 0.015 MHz. Only Vzz is given as a value, and it shows only that the gradient is near zero, since in a metal so small a one may be mostly the k-mesh's noise.", "The remaining notes are on the crystal's structure and ground state.", "The crystal lies 99 meV per atom above another structure of this formula, a measured one (COD 1537015) in space group P-3m1."]}, "run_times": {"this_property": ["r²SCAN single point with electric field gradients, 2 runs (5 atoms): 25 s (1,944 k-points) and 43 s (4,000 k-points) on 4 vCPUs (Intel Xeon).", "r²SCAN single point (5 atoms, 864 k-points): 16 s on 4 vCPUs (Intel Xeon).", "Together these used 5.6 vCPU-minutes."]}}